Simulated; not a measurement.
{"formula": "Ba4CaAg", "space_group": "P4/mmm", "property": "Bader charges", "method": {"name": "r²SCAN, with Bader's analysis of the density", "program": "our DFT code", "known_error": "In our tests on over 100 crystals, our DFT code's and VASP's mean charges of an element differed by 0.01 e in the median, and by about 0.3 e at most, in perchlorates, where our DFT code's match a calculation with all the electrons."}, "notes": ["Sites are numbered by element in the order of the structure's list, and are given only where an element's atoms differ by 0.05 e or more.", "A Bader charge is not an oxidation state: in a salt it's usually smaller, and in an alloy it also counts how the atoms share the space.", "Our own script averages the atoms' charges, and gives any maximum of the density on a bond between two like atoms of a non-metal or metalloid to those atoms.", "Electrons between the atoms, as in an electride, count as an atom's unless the density has a maximum there."], "values": {"mean_charges_e": {"Ba": 0.52, "Ca": -0.61, "Ag": -1.48}, "charges_of_unlike_sites_e": {"Ba1": 0.76, "Ba2": 0.28}, "mean_basin_volumes_Å3": {"Ba": 49.1, "Ca": 64.3, "Ag": 44.7}}, "structure": {"cell": {"a": 4.141, "c": 17.815}, "sites": [["Ba", "2g", 0, 0, 0.3904], ["Ba", "2h", 0.5, 0.5, 0.1806], ["Ca", "1a", 0, 0, 0], ["Ag", "1d", 0.5, 0.5, 0.5]], "relaxed_in": "r²SCAN", "starting_structure": "a calculated one from the Alexandria database"}, "ground_state": {"method": "r²SCAN", "program": "our DFT code", "energy_above_hull_meV_per_atom": null, "magnetic_order": "antiferromagnetic"}, "notes_on_the_results": {"notes": ["The remaining notes are on the crystal's structure and ground state.", "Each spin is spread over several atoms or lies between them. The spin density's absolute value adds up to 2.51 μB per formula unit, and the moments within atomic spheres, without their signs, to 0.11. The state that counts as parallel spins has a net moment of 0.35 μB per formula unit, though part of that state's own spin density is opposed, so that its absolute value adds up to 2.18. DFT often gives a metal weak moments that the real one lacks, so this one's may not be real."]}, "run_times": {"this_property": ["Our DFT code, r²SCAN single point with Bader charges (6 atoms, 288 k-points, spin-polarised): 6.0 min on 4 vCPUs (Intel Xeon).", "Our DFT code, r²SCAN single point with Bader charges (6 atoms, 288 k-points, spin-polarised): 88 s on 16 vCPUs (Intel Xeon).", "Together these used 48 vCPU-minutes."]}}